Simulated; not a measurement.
{"formula": "MgWO4", "space_group": "P2/c", "property": "relaxed structure and ground state", "method": {"name": "LDA", "program": "dft", "in_general": "The crystal is relaxed with density functional theory in a plane-wave PAW code, using LDA, the local density approximation, with spin. DFT starts from a learned potential's guess (PET-MAD or PET-OMat) where that lies near the starting structure, and from the starting structure too where the guess goes far. A few collinear magnetic orders are tried wherever a moment survives, and the relaxation keeps the starting symmetry unless such an order lowers it. All this is at 0 K, for perfectly ordered crystals, without zero-point energy, spin–orbit coupling, a Hubbard U or long-range dispersion forces.", "caveats": ["Its PAW files were made for PBE, and in tests two programs' LDA formation energies typically differed by 0.01 eV per atom, and by 0.02 in oxides."]}, "structure": {"cell": {"a": 4.634, "b": 5.617, "c": 4.876, "beta": 90.38}, "sites": [["Mg", "2e", 0, 0.1698, 0.25], ["W", "2f", 0.5, 0.6822, 0.25], ["O", "4g", 0.241, 0.121, 0.5989], ["O", "4g", 0.283, 0.3932, 0.066]], "relaxed_in": "LDA", "starting_structure": "a measured one from the Crystallography Open Database", "before_relaxation": {"space_group": "P2/c", "cell": {"a": 4.695, "b": 5.683, "c": 4.937, "beta": 90.93}, "sites": [["Mg", "2e", 0, 0.175, 0.25], ["W", "2f", 0.5, 0.6818, 0.25], ["O", "4g", 0.245, 0.123, 0.599], ["O", "4g", 0.28, 0.394, 0.065]]}}, "values": {"volume_Å3_per_atom": 10.58, "density_g_per_cm3": 7.12, "formation_energy_eV_per_atom": -2.768, "band_gap_eV": 3.38, "least_direct_gap_eV": 3.49, "magnetic_order": "none"}, "measured": ["Measured at an unlisted temperature: a = 4.695 Å, b = 5.683 Å, c = 4.937 Å and β = 90.93° (Zeitschrift für Kristallographie 207, 193, 1993; COD 9013903). The relaxed volume is 3.6% smaller. In the measured cell, the relaxed fractional coordinates put every atom within 0.03 Å of its measured place."], "notes_on_the_results": {"notes": ["Relaxed MgWO₄: space group P2/c, 12 atoms in the primitive cell, 10.58 Å³ per atom, 7.12 g/cm³", "Neighbours: Mg has 6 O (2 at 2.03, 2 at 2.05 and 2 at 2.11 Å) [MgO₆ octahedron, angles 79 to 104°]. W has 6 O (2 at 1.79, 2 at 1.89 and 2 at 2.11 Å) [WO₆ octahedron, uneven bonds, angles 75 to 104°]. O1 has 1 W at 1.79 Å and 2 Mg at 2.05 and 2.11 Å. O2 has 2 W at 1.89 and 2.11 Å and 1 Mg at 2.03 Å. The shortest Mg–Mg distance is 3.10 Å, W–W 3.18 Å and Mg–W 3.45 Å.", "Formation energy: −2.768 eV per atom, from hcp Mg (space group P6_3/mmc), bcc W (space group Im-3m) and O₂ molecules.", "Magnetism: no moments survive from a start with parallel spins.", "Band gap (LDA): 3.38 eV, indirect, from the zone-boundary point k = (0.5, 0, 0) to the zone-boundary point k = (0, 0.5, 0). The least direct gap is 3.49 eV, at the zone-boundary point k = (0, 0.5, 0). Here k is in the reciprocal axes of the conventional cell."]}, "run_times": {"this_calculation": ["LDA single point, 2 runs (12 atoms): 7 s (72 k-points, spin-polarised) and 7 s (300 k-points) on 4 vCPUs (Intel Xeon).", "LDA relaxation (12 atoms, 72 k-points, 7 steps): 17 s on 4 vCPUs (Intel Xeon).", "LDA single point with band energies, 3 runs (12 atoms, 72 k-points): from 3 s (bands at 10 k-points) to 10 s (bands at 163 k-points) on 4 vCPUs (Intel Xeon), summing to 17 s.", "Together these used 3.2 vCPU-minutes."]}}